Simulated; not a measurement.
{"formula": "Ti6PtSn", "space_group": "Pm-3", "property": "orbital make-up of the electronic states", "method": {"name": "r²SCAN, with Löwdin's projections of the states", "program": "our DFT code", "known_error": "In our tests on 61 crystals, our DFT code and VASP agreed within 0.05 eV on a centre and 1 point on a share nine times in ten, but another choice of orbitals often changes a share by 10 to 60% of itself, and typically moves a centre by 0.1 eV, or by 0.3 for an early metal's d and 0.7 for a metal's p."}, "notes": ["Our DFT code projects the states on free atoms' orbitals, made orthogonal by Löwdin's method, and our own script averages over energy, so counts and shares are approximate.", "A shell's centre is the mean energy of the middle 80% of its filled states, over all its element's atoms, and its marks are the means around their 10% and 90% points. Its count includes its share of the bonds, so a formally empty shell has one too.", "Energies are from the Fermi level, and states are counted down to −12 eV, or −17 for Ti 3d, Sn 5s and Sn 5p. A shell may have gaps between its marks, so its centre is a mean and needn't be a level. Weight in a distant band can pull a mark far out, and the centre too.", "Densities of states are of both spins, and are converged to about 5%, except beside narrow peaks and in dips. Those at the Fermi level are averaged over about 0.1 eV, so beside a steep edge they take in its tail.", "The rest of the states lies in shells that aren't named, such as most elements' outer s, or in no orbital, as between the atoms. Most metals' empty p shells aren't projected on, so their neighbours' counts and shares take in part of that weight.", "These states are calculated without spin–orbit coupling, which would split Pt 5d and Sn 5p."], "caution": "The crystal's structure or ground state is in some doubt; see the notes after the results.", "structure": {"cell": {"a": 5.119}, "sites": [["Ti", "6f", 0.2396, 0, 0.5], ["Pt", "1a", 0, 0, 0], ["Sn", "1b", 0.5, 0.5, 0.5]], "relaxed_in": "r²SCAN", "starting_structure": "a calculated one from the Open Quantum Materials Database"}, "values": {"filled_shells": {"Ti 3d": {"electrons_per_atom": 3.0, "centre_eV": -1.2, "lower_mark_eV": -3.8, "upper_mark_eV": -0.2}, "Pt 5d": {"electrons_per_atom": 8.8, "centre_eV": -3.94, "lower_mark_eV": -4.4, "upper_mark_eV": -2.7}, "Sn 5s": {"electrons_per_atom": 1.3, "centre_eV": -8.4, "lower_mark_eV": -9.0, "upper_mark_eV": -5.2}, "Sn 5p": {"electrons_per_atom": 3.3, "centre_eV": -3.15, "lower_mark_eV": -4.7, "upper_mark_eV": -1.3}}, "states_at_the_fermi_level_per_eV_per_atom": 1.0, "mean_states_per_eV_per_atom_in_ranges_from_the_fermi_level": {"−1.5 to 0 eV": 1.27, "−0.3 to 0 eV": 1.22, "0 to 0.3 eV": 0.68, "0 to 1.5 eV": 1.0}, "shares_at_the_fermi_level_percent": {"Ti 3d": 87, "Sn 5p": 2, "Pt 5d": 2, "the rest": 8}, "states_at_the_fermi_level_per_eV_per_atom_of_its_element": {"Ti 3d": 1.16, "Pt 5d": 0.16, "Sn 5s": 0.01, "Sn 5p": 0.17}}, "ground_state": {"method": "r²SCAN", "program": "our DFT code", "energy_above_hull_meV_per_atom": 24, "magnetic_order": "ferromagnetic", "kind_of_order_is_decided_in_this_method": false}, "notes_on_the_results": {"notes": ["Within 1.5 eV of the Fermi level the density of states, per eV and atom and averaged over about 0.1 eV, is highest (1.84) at −0.45 eV. It stays above half of that from −1.08 to +0.03 eV. Within 1.5 eV of the Fermi level it is lowest (0.50) at the upper end of that range.", "The remaining notes are on the crystal's structure and ground state.", "The magnetic order is undecided, since the lowest states are too close to rank with confidence. DFT often gives a metal weak moments that the real one lacks, so this one's may not be real."]}, "run_times": {"this_property": ["Our DFT code, r²SCAN single point with density of states (8 atoms, 7×7×7 k-mesh, 13×13×13 k-mesh for the density of states, spin-polarised): 22 s on 16 vCPUs (AMD EPYC)."]}}